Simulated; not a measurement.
{"formula": "BaMo2(PO4)3", "space_group": "R-3c", "property": "plasma frequency and Fermi velocity", "method": {"name": "r²SCAN+U (U = 2.7 eV on Mo)", "program": "The DFT code and BoltzTraP2 26.3.1", "known_error": "In our tests on 28 metals, its plasma frequencies missed the measured ones by 13% in the median and were mostly too high, most of all in the magnets Fe and FeSn, at 1.7 and 2.6 times the measured."}, "notes": ["BoltzTraP2 interpolated the bands from 320 irreducible k-points. The sums over the Fermi surface are at 300 K, without spin–orbit coupling, averaged over magnetic domains. The plasma frequency is Drude's, unscreened. All electrons are taken to have one mean free path λ, which isn't calculated. Correlations that make electrons heavier are left out.", "These figures depend on the U, and this method can leave a real Mott insulator metallic.", "These are the figures of the magnetic order that is given, and can change much with that order.", "The remaining notes are on the crystal's structure and ground state.", "r²SCAN+U can choose the wrong magnetic order, or give one to a crystal that really has none."], "caution": "The crystal's structure or ground state is in some doubt; see the notes after the results.", "structure": {"cell": {"a": 8.637, "c": 23.912}, "sites": [["Ba", "6b", 0, 0, 0], ["Mo", "12c", 0, 0, 0.1507], ["P", "18e", 0.2872, 0, 0.25], ["O", "36f", 0.0248, 0.1946, 0.9057], ["O", "36f", 0.0473, 0.2168, 0.1979]], "relaxed_in": "r²SCAN+U (U = 2.7 eV on Mo)", "starting_structure": "a measured one from the Crystallography Open Database"}, "values": {"plasma_frequency_eV": 0.41, "rms_fermi_velocity_1e5_m_per_s": 0.87, "resistivity_times_mean_free_path_1e-16_ohm_m2": 267, "lowest_plasma_frequency_eV": 0.36, "highest_plasma_frequency_eV": 0.5, "resistivity_times_mean_free_path_along_best_axis_1e-16_ohm_m2": 198, "resistivity_times_mean_free_path_along_worst_axis_1e-16_ohm_m2": 325, "spin_polarisation_of_current_percent": 100}, "ground_state": {"method": "r²SCAN+U", "program": "dft", "energy_above_hull_meV_per_atom": 22, "magnetic_order": "ferromagnetic", "kind_of_order_is_decided_in_this_method": false}, "notes_on_the_results": {"notes": ["The plasma frequency is 0.36 eV in the ab plane and 0.50 along c, with a root mean square of 0.41.", "The resistivity times λ is 325 × 10⁻¹⁶ Ω m² in the ab plane and 198 along c, with a harmonic mean of 267.", "The mean plasma frequency is 0.41 eV for the majority spin and 0.00 eV for the minority spin, which add in squares. In these sums the two spins have 0.12 and 0.00 states per eV and atom. With one relaxation time, the current's spin polarisation is 100%, in favour of the majority spin.", "The remaining notes are on the crystal's structure and ground state.", "Its volume ends 6% larger than in the measured structure from which it began, which is beyond the usual error.", "The magnetic order is undecided, since the lowest states are too close to rank with confidence.", "In its magnetic order, a distortion strains the crystal by up to 0.7% and shifts atoms by up to 0.08 Å, which is averaged out in the structure that is given.", "The ground state's Fermi level lies about 0.2 eV below a gap of about 2.9 eV, with 2 holes between them for every 36 atoms.", "The crystal comes out as a metal with its U, which suits insulators: a U favours moments, and an order of charges or orbitals that would open a gap can be missed."]}, "run_times": {"this_property": ["r²SCAN+U single point with band energies, 5 runs (36 atoms, 6×6×6 k-mesh, spin-polarised): from 96 s (bands at 46 k-points) to 2.9 min (bands at 320 k-points) on 16 vCPUs (AMD EPYC), summing to 12 min.", "BoltzTraP2, band interpolation and Boltzmann transport, 3 runs (36 atoms, 6 bands): from 2 s (46 irreducible k-points) to 3 s (320 irreducible k-points) on 4 vCPUs (AMD EPYC), summing to 7 s.", "Together these used 3.2 vCPU-hours."]}}